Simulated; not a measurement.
{"formula": "NaPtBr5", "space_group": "C2/c", "property": "electric field gradients and quadrupole couplings", "method": {"name": "r²SCAN+rVV10", "program": "dft", "known_error": "In our tests on 74 crystals, 83 quadrupole couplings of various elements lay typically 10% from the measured ones, and within 25% four times in five, though small ones can be far off."}, "notes": ["The gradients are for atoms at rest. Vzz is the tensor's principal value of largest size. A coupling is the size of eQVzz/h, for the isotope's tabulated quadrupole moment Q (Stone, IAEA, INDC(NDS)-0833, 2021). A site's number counts its element's sites in the structure's order.", "Spin–orbit coupling is left out, which can move the gradients at and beside Pt. In our tests it moved some heavy elements' by next to nothing, and Bi's in Bi₂Se₃ by over half."], "caution": "Some of these results are doubtful; see the notes after them.", "values": {"sites": {"Na": {"Vzz_1e21_V_per_m2": 0.92, "asymmetry": 0.98, "isotope": "23Na", "quadrupole_coupling_size_MHz": 2.3, "highest_NQR_line_MHz": 1.32}, "Pt": {"Vzz_1e21_V_per_m2": null}, "Br1": {"Vzz_1e21_V_per_m2": -59.5, "asymmetry": 0.83, "Vzz_axis": "at 89° to its shortest bond (to Pt)", "isotope": "79Br", "quadrupole_coupling_size_MHz": 444, "highest_NQR_line_MHz": 246}, "Br2": {"Vzz_1e21_V_per_m2": 58.9, "asymmetry": 0.17, "Vzz_axis": "towards a neighbouring Pt", "isotope": "79Br", "quadrupole_coupling_size_MHz": 439, "highest_NQR_line_MHz": 221}, "Br3": {"Vzz_1e21_V_per_m2": 58.5, "asymmetry": 0.01, "Vzz_axis": "towards a neighbouring Pt", "isotope": "79Br", "quadrupole_coupling_size_MHz": 436, "highest_NQR_line_MHz": 218}}}, "structure": {"cell": {"a": 8.133, "b": 11.526, "c": 8.865, "beta": 111.14}, "sites": [["Na", "4e", 0, 0.3824, 0.25], ["Pt", "4a", 0, 0, 0], ["Br", "4e", 0, 0.0977, 0.25], ["Br", "8f", 0.1247, 0.1893, 0.6219], ["Br", "8f", 0.1969, 0.4242, 0.9439]], "relaxed_in": "r²SCAN+rVV10", "starting_structure": "a calculated one from the Alexandria database"}, "ground_state": {"method": "r²SCAN+rVV10", "program": "dft", "energy_above_hull_meV_per_atom": 64, "magnetic_order": "none"}, "notes_on_the_results": {"notes": ["In 10²¹ V/m², Vzz comes out as +16.9 (asymmetry 0.29) at Pt. That isn't given as a value, since it's what is left of large parts that cancel, on which our codes have disagreed.", "By Löwdin's projections, Br1's p orbital along the axis of Vzz holds 1.98 electrons, and the two across it 1.55 each on average; Br2's p orbital along the axis of Vzz holds 1.46 electrons, and the two across it 1.94 each on average; Br3's p orbital along the axis of Vzz holds 1.46 electrons, and the two across it 1.96 each on average. These counts move charge from anions to cations, so they compare only between sites with like neighbours, and to about 0.03 electron. In our tests such counts followed large changes of a gradient, but not always those of about 10%.", "Where the asymmetry is near 1, Vzz's sign and axis say little.", "The remaining notes are on the crystal's structure and ground state.", "The crystal's relaxation moved far from the starting structure.", "The crystal's strongest bonds, judged by their lengths, formed layers before its relaxation, and now form a three-dimensional network.", "In r²SCAN+rVV10, a gap as narrow as this crystal's is often half the real one, or less."]}, "run_times": {"this_property": ["r²SCAN+rVV10 single point with electric field gradients (14 atoms, 96 k-points): 19 s on 16 vCPUs (Intel Xeon).", "r²SCAN+rVV10 single point (14 atoms, 96 k-points): 27 s on 16 vCPUs (Intel Xeon).", "Together these used 12 vCPU-minutes."]}}